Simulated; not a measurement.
{"formula": "KCd2IO6", "space_group": "R3", "property": "band gap", "method": {"name": "HSE06, without phonons or spin–orbit coupling, but for the values that name the coupling", "program": "dft", "known_error": "In our tests on 31 oxides and halides of Zn, Cd, Ga, In, Ge, Sn or Sb, HSE06's gap was nearly always narrower than the measured one, by 0.55 eV on average."}, "notes": ["The change that spin–orbit coupling makes to the gap is from HSE06 made self-consistent with it.", "Coordinates of k are in the reciprocal axes of the conventional cell."], "structure": {"cell": {"a": 5.718, "c": 15.212}, "sites": [["K", "3a", 0, 0, 0], ["Cd", "3a", 0, 0, 0.2117], ["Cd", "3a", 0, 0, 0.7271], ["I", "3a", 0, 0, 0.5198], ["O", "9b", 0.0555, 0.3866, 0.1188], ["O", "9b", 0.0903, 0.6962, 0.2637]], "relaxed_in": "r²SCAN", "starting_structure": "a calculated one from the Alexandria database"}, "values": {"band_gap_eV": 2.94, "gap_type": "indirect", "valence_top_at": "zone-boundary point k = (0.5, 0, 0.5)", "conduction_bottom_at": "Γ", "least_direct_gap_eV": 2.97, "least_direct_gap_at": "Γ", "band_gap_with_spin_orbit_eV": 2.94, "least_direct_gap_with_spin_orbit_eV": 2.97}, "ground_state": {"method": "r²SCAN", "program": "dft", "energy_above_hull_meV_per_atom": 0, "band_gap_eV": 1.84, "band_gap_with_spin_orbit_eV": 1.84, "magnetic_order": "none"}, "run_times": {"this_property": ["HSE06 single point (10 atoms, 4×4×4 k-mesh): 13 s on 16 vCPUs (AMD EPYC).", "HSE06 single point with band energies (10 atoms, 3×3×3 k-mesh, bands at 1 k-point): 9 s on 16 vCPUs (AMD EPYC).", "HSE06+SOC single point with band energies (10 atoms, 3×3×3 k-mesh, bands at 1 k-point): 59 s on 16 vCPUs (AMD EPYC).", "Together these used 22 vCPU-minutes."]}}